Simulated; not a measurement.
{"title": "OH• breaking the Si–Si back bond of (*Si)₂Si(OH)₂, on Si(100)-(2×1), with one H on each dimer atom (after 1 H₂O)", "sort": "a radical's attack on a back bond", "process": "chemical etching, by neutral molecules or atoms in a vacuum, with no ions, light or solvent", "equation": "(*Si)₂Si(OH)₂ + OH(g) → (*Si)Si(OH)₃ + *Si•", "notation": "A star marks an atom that is bound to the rest of the solid, a dot a dangling bond, and (g) one molecule or atom in the gas.", "surface": "Si(100)-(2×1), with one H on each dimer atom. On the reacting Si atom, OH took the place of H. The surface had already been through (*Si)₂(*SiH)Si(OH) + H₂O(g) → (*Si)₂Si(OH)₂ + *SiH₂. Each earlier step gave the lowest such product that a search found, whatever its barrier.", "molecules": ["OH, hydroxyl radical"], "series": [{"series": "A radical breaks one of a surface atom's bonds (the etchant: OH; the atom's end groups: (OH)₂; the atom's bonds to the solid: 2; the atom that the radical attacks: the reacting one; the earlier steps: 1 × H₂O; the kind of bond: one to the solid)", "what_changes": "the surface and its site, and where an atom has unlike bonds the one that breaks", "here": "Si(100)-(2×1), with one H on each dimer atom; site 1; (*Si)₂Si(OH)₂; bond to *Si (a back bond)"}, {"series": "A radical breaks one of a surface atom's bonds (the etchant: OH; the surface: Si(100)-(2×1), with one H on each dimer atom; the site: 1; the atom's end groups at first: (OH); the atom that the radical attacks: the reacting one; the kind of bond: one to the solid; the earlier steps' gas: H₂O)", "what_changes": "the number of earlier steps on that atom, and where an atom has unlike bonds the one that breaks", "here": "1, (*Si)₂Si(OH)₂, bond to *Si (a back bond)"}], "method": {"slab": "The slab was cut from the bulk crystal, with 7 atomic layers and an H-capped back. The lowest 2 layers and their H are held. For this record DFT relaxed all but the 32 held atoms of the slab's 84 (Si₅₆H₂₆O₂), in a periodic cell of 10.87 by 10.87 Å at 90° (1.18 nm²) that is 25 Å high.", "dft": "Plane-wave PAW DFT, with a cutoff of 540 eV (around which the plane waves fade out), a 2×2 mesh of k-points shifted from Γ by 0.5 and 0.5 of a step, Gaussian smearing of 0.01 eV and a dipole correction. Each gas is one molecule in a box, at the same cutoff. Structures were converged on r²SCAN+rVV10's own forces, to 0.03 eV/Å unless a doubt says otherwise, by our optimiser, in which a learned potential only chooses the next point. Each energy is then a single point with a search for lower electronic states, magnetic ones included. The values in HSE06-D3(BJ), rev-vdW-DF2 and RPBE are such single points on r²SCAN+rVV10's structures, and not those methods' own minima or saddles. RPBE has no dispersion term, so can put a state that dispersion binds, as it does a large adsorbed molecule, far too high. The values on a finer k-mesh are single points on the same structures.", "search": "Paths were searched with the potential PET-MAD (PET-MAD-S 1.6, learned from r²SCAN without spin), with D3(BJ) added. From 2 choices of reacting atoms it relaxed 112 poses with the bonds half made, tried to climb from 16 of them to saddles, and drove the bonds from 10 other starts, and found 4 paths, repeats included. 2 of the lowest paths were then tried in DFT. A path, or another reaction altogether, may exist. Beside those counts, a second search from 37 new starts, with another learned potential, offered DFT no further path. Paths that begin after some other reaction were refused. That was so for 7 of the first search's tries, so another reaction may come first. Products with no other broken bond were also sought from every side of the bond. In a further try DFT led the etchant to the bond along 5 open lines, which PET-MAD had helped to choose. On a line, one of the etchant's atoms was held near points 0.2 Å apart while the rest relaxed roughly, and was then let go. Saddles were sought freely from the humps of any line that ended as asked. Of 5 starts, none gave the step's new bonds with no other change, and 5 took the etchant to another atom or bond.", "zero_point_terms": "They are harmonic, from the vibrations of 13 atoms at and around the reacting bonds, with all the others held.", "warnings": "The optimiser's points go through the program's interface for dynamics, which can warn of a trajectory's energy whenever the search jumps to an unrelated structure. A real change of electronic state at a given structure shows against its single point, and is then listed as a doubt."}, "known_errors": ["For five abstractions of H from silanes and germane by H or Br atoms in the gas, whose measured activation energies are 0.03 to 0.22 eV, r²SCAN+rVV10 and HSE06-D3(BJ) gave no barrier, and CCSD(T) on r²SCAN+rVV10's paths was 67% too low, so all missed our mark. The highest step of one atom's removal didn't predict the measured activation energies of eight whole etches of Si and SiO₂, and missed our mark. Three of those, all by halogens or their atoms, had a stage for which no path to a stable product was found, and the other five were off by 0.8 eV on average (about 80%).", "In a random 44 steps with a whole barrier, a harder search from another seed moved that by a mean 0.04 eV (3%), and lowered no highest saddle by over 0.05 eV, but in two it found only a barrier 0.3 or 0.5 eV (5 or 48%) higher. Of eight with a partial or stray path, it lowered one by 1.05 eV (75% of those barriers' mean). Of 11 with no barrier, it gave a saddle in one. ", "Energies are electronic ones, extrapolated to no smearing, with no zero-point, thermal or entropy terms and no spin–orbit coupling. They hold for this slab and coverage, and the slab's size wasn't varied for this case.", "A surface that earlier steps prepared may not be in its lowest form. ", "So the lack of a path doesn't show that this step is hard."], "doubts": ["Semilocal DFT spreads an unpaired electron too widely, which usually lowers a radical's barriers, and can remove them.", "This is the flat monohydride, whereas a wafer that was last cleaned in HF is rougher and richer in H.", "Some of these results are doubtful; see the notes after them."], "reacting_bonds": {"mechanism_searched": "The radical binds to the reacting Si atom, and the bond parts. An attack on the bond's other atom is another step.", "where_the_product's_search_began": "directly", "bonds_to_form": ["Si49–O85"], "bonds_to_break": ["Si49–Si48"]}, "outcome": "No path for this step was found, so the barrier is unknown. The search ended thus: “The etchant had already reacted where the path began.” The product is the lowest that a separate search with the potential found, relaxed by DFT. That was the first search's, and a lower one was then found.", "values": [{"quantity": "barrier", "definition": "No path was found.", "eV": null}, {"quantity": "reaction energy", "definition": "The energy of the surface after the step less that of the reactants apart. It's negative where the step releases energy.", "eV": {"r²SCAN+rVV10": -2.52, "HSE06-D3(BJ)": -2.36, "rev-vdW-DF2": -2.6, "RPBE": -1.96, "r²SCAN+rVV10 on a finer k-mesh": -2.52}, "agreement": "The slab's 3 methods with dispersion agree on the sign, and span 0.24 eV, or 10% of r²SCAN+rVV10's value. RPBE, without dispersion, has the same sign as r²SCAN+rVV10.", "zero_point_term_to_add_eV": {"r²SCAN+rVV10": 0.16}}, {"quantity": "reaction energy to the lowest product found", "definition": "The same equation's energy, to the lowest product of a separate search over sites and conformers, which a learned potential proposed and DFT relaxed. No path to that product was calculated. This case's series take this value. Its route or site: directly. In it Si41 is bonded to Si37, Si50 and Si34; Si49 is bonded to O82, O80, O85 and Si48; O85 is bonded to H86 and Si49.", "eV": {"r²SCAN+rVV10": -2.94, "HSE06-D3(BJ)": -2.83, "rev-vdW-DF2": -2.98, "RPBE": -2.51, "r²SCAN+rVV10 on a finer k-mesh": -2.94}, "agreement": "The slab's 3 methods with dispersion agree on the sign, and span 0.15 eV, or 5% of r²SCAN+rVV10's value. RPBE, without dispersion, has the same sign as r²SCAN+rVV10."}], "notes": ["HSE06-D3(BJ)'s values are less sure, since the program warned of the surface after the step (gap may close)."], "states": {"about": "All of these are r²SCAN+rVV10's, unless a key names another method. An atom's number is its place in the cell, and a bonded neighbour is any atom within about 1.3 times the sum of the covalent radii, which at a saddle can be a mere contact. Energies count from the surface before the step, with any arriving gas far away. Stiff vibrations are the harmonic ones above 1300 cm⁻¹, of the atoms around the reacting bonds alone. Bader's charges are left out where their basins were doubtful, and on a slab with covalent bonds between like atoms, where their signs can mislead. Löwdin's are on another scale, and are too positive by the electrons that their orbitals miss, as their mean shows. Atoms' moments are Hirshfeld's. A slab's gap and edges are those of the whole thin slab at its k-points, surface states and underside included, so they aren't the material's own. Those points omit Γ, so they can overstate even the slab's gap, and serve only to compare states. Where a molecule has no bound empty level, its LUMO is a state of its box. The dipole is the whole cell's, and is positive where its positive end is on top.", "in_order": [{"state": "the surface before the step", "is": "a minimum", "lengths_Å": {"Si49–Si48": 2.36}, "stiff_vibrations_per_cm": [2156, 3697, 3828], "bonded_neighbours_Å": {"Si48": "Si36 2.35, Si56 2.36, Si49 2.36, Si33 2.37", "Si49": "O82 1.64, O80 1.65, Si41 2.36, Si48 2.36"}, "loewdin_charges_e": {"Si48": -0.07, "Si49": 1.12, "mean of all atoms": 0.04}, "gap_eV": {"r²SCAN+rVV10": 1.68, "HSE06-D3(BJ)": 2.12}, "band_edges_from_the_vacuum_eV": {"r²SCAN+rVV10": {"highest_filled": -5.11, "lowest_empty": -3.44}, "HSE06-D3(BJ)": {"highest_filled": -5.37, "lowest_empty": -3.26}}, "dipole_e_Å": 0.09}, {"state": "the arriving gas", "is": "a molecule of HO", "stiff_vibrations_per_cm": [3717], "bonded_neighbours_Å": {"O85": "H86 0.97"}, "loewdin_charges_e": {"O85": -0.36, "mean of all atoms": 0.04}, "moments_muB": {"molecule": 1.0, "O85": 0.96}, "homo_lumo_gap_eV": {"r²SCAN+rVV10": 2.34, "HSE06-D3(BJ)": 4.1}}, {"state": "the surface after the step", "is": "a minimum", "energy_eV": -2.52, "lengths_Å": {"Si49–O85": 1.62, "Si49–Si48": 3.41}, "stiff_vibrations_per_cm": [2085, 3601, 3680, 3744], "bonded_neighbours_Å": {"Si48": "O80 1.87, Si36 2.33, Si56 2.33, Si33 2.35", "Si49": "O85 1.62, O82 1.62, O80 1.76, Si41 2.30", "O85": "H86 0.96, Si49 1.62"}, "loewdin_charges_e": {"Si48": 0.39, "Si49": 1.44, "O85": -0.73, "mean of all atoms": 0.04}, "moments_muB": {"cell": 1.0}, "gap_eV": {"r²SCAN+rVV10": 0.08, "HSE06-D3(BJ)": 0.17}, "band_edges_from_the_vacuum_eV": {"HSE06-D3(BJ)": {"highest_filled": -3.39, "lowest_empty": -3.22}}, "dipole_e_Å": 0.12, "other_bonds_since_the_reactants": "Si48–O80 formed"}]}, "structures": {"about": "Positions in Å of the reacting groups and the atoms that hold them, with the vacuum along +z. The minima and saddles are r²SCAN+rVV10's. The slab is periodic in its plane, so two bonded atoms may be printed a cell apart.", "the surface before the step": "Si33 -0.02 5.43 12.46; Si36 2.76 2.76 12.30; Si41 4.13 6.76 13.73; Si48 1.40 4.03 13.74; Si49 2.64 5.53 15.08; Si56 0.50 2.21 14.95; O80 1.60 6.68 15.65; O82 3.25 4.87 16.45", "the surface after the step": "Si33 -0.02 5.45 12.45; Si36 2.80 2.77 12.29; Si41 4.17 6.82 13.65; Si48 1.28 3.91 13.64; Si49 3.12 6.05 15.55; Si56 0.46 2.10 14.88; O80 1.99 4.76 15.15; O82 4.04 5.40 16.72; O85 2.27 7.15 16.37; H86 1.66 7.75 15.94"}, "notes_on_the_results": {"doubts": ["One of the potential's lowest adsorbed complexes reacted as DFT relaxed it, by this step or another, so there may be a way with no barrier."]}, "run_times": ["relaxations with the learned potential PET-MAD and D3(BJ), 2 runs (81 to 84 atoms): 64 to 135 s each on 8 vCPUs (AMD EPYC, Intel Xeon).", "r²SCAN+rVV10 relaxation, with the learned potential PET-MAD choosing the steps, 14 runs (81 to 86 atoms): 33 to 1,995 s each on 16 vCPUs (AMD EPYC, Intel Xeon, Intel Xeon 6975P-C).", "r²SCAN+rVV10 single point, with a search for lower electronic states, 18 runs (81 to 86 atoms): 48 to 380 s each on 16 vCPUs (AMD EPYC, AMD EPYC 9755, Intel Xeon).", "search for the lowest product with the learned potential PET-MAD and D3(BJ), 3 runs (84 to 86 atoms): 176 to 345 s each on 16 vCPUs (AMD EPYC).", "r²SCAN+rVV10 relaxation of a molecule in the DFT code, with the learned potential PET-MAD choosing the steps, 2 runs (2 to 3 atoms): 9 to 37 s each on 8 vCPUs (AMD EPYC).", "r²SCAN+rVV10 single point of a molecule in the DFT code, with a search for lower electronic states, 3 runs (2 to 3 atoms): 13 to 66 s each on 8 vCPUs (AMD EPYC, Intel Xeon).", "search for the step's paths with the learned potential PET-MAD and D3(BJ), 2 runs (86 atoms): 1,237 to 1,296 s each on 16 vCPUs (AMD EPYC, Intel Xeon).", "starts for a second search with the learned potential PET-MAD and D3(BJ), 2 runs (86 atoms): 211 to 313 s each on 8 vCPUs (AMD EPYC).", "searches for saddles and their ends with a learned potential, and not DFT, 2 runs (86 atoms): 76 to 78 s each on one shared H100.", "r²SCAN+rVV10 search for saddles and their ends in the DFT code, with the learned potential PET-MAD choosing the steps, 2 runs (86 atoms): 6,304 to 9,907 s each on 16 vCPUs (Intel Xeon).", "rev-vdW-DF2 single point of a molecule in the DFT code, with a search for lower electronic states (2 atoms): 16 s on 8 vCPUs (AMD EPYC).", "RPBE single point of a molecule in the DFT code, with a search for lower electronic states (2 atoms): 13 s on 8 vCPUs (Intel Xeon).", "HSE06-D3(BJ) single point of a molecule in the DFT code, with a search for lower electronic states (2 atoms): 14 s on 8 vCPUs (Intel Xeon).", "rev-vdW-DF2 single point, with a search for lower electronic states, 4 runs (84 to 86 atoms): 55 to 203 s each on 16 vCPUs (AMD EPYC, AMD EPYC 9755, Intel Xeon).", "RPBE single point, with a search for lower electronic states, 4 runs (84 to 86 atoms): 103 to 148 s each on 16 vCPUs (Intel Xeon).", "HSE06-D3(BJ) single point, with a search for lower electronic states, 4 runs (84 to 86 atoms): 334 to 661 s each on 16 vCPUs (AMD EPYC 9755, Intel Xeon).", "r²SCAN+rVV10 force constants by finite differences in the DFT code, 4 runs (84 to 86 atoms): 293 to 1,386 s each on 16 vCPUs (AMD EPYC, Intel Xeon).", "r²SCAN+rVV10 force constants by finite differences in the DFT code (2 atoms): 70 s on 8 vCPUs (AMD EPYC).", "search for open lines to the bond with the learned potential PET-MAD and D3(BJ) (86 atoms): 803 s on 16 vCPUs (AMD EPYC).", "r²SCAN+rVV10 search for a direct attack in the DFT code, with the learned potential PET-MAD choosing the steps, 5 runs (86 atoms): 798 to 1,839 s each on 16 vCPUs (AMD EPYC, Intel Xeon).", "search for an intact product with the learned potential PET-MAD and D3(BJ) (86 atoms): 490 s on 16 vCPUs (AMD EPYC)."]}